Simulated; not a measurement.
{"formula": "Sr3CaSn12", "space_group": "P4/mmm", "property": "orbital make-up of the electronic states", "method": {"name": "r²SCAN, with Löwdin's projections of the states", "program": "our DFT code", "known_error": "In our tests on 61 crystals, our DFT code and VASP agreed within 0.05 eV on a centre and 1 point on a share nine times in ten, but another choice of orbitals often changes a share by 10 to 60% of itself, and typically moves a centre by 0.1 eV, or by 0.3 for an early metal's d and 0.7 for a metal's p."}, "notes": ["Our DFT code projects the states on free atoms' orbitals, made orthogonal by Löwdin's method, and our own script averages over energy, so counts and shares are approximate.", "A shell's centre is the mean energy of the middle 80% of its filled states, over all its element's atoms, and its marks are the means around their 10% and 90% points. Its count includes its share of the bonds, so a formally empty shell has one too.", "Energies are from the Fermi level, and states are counted down to −17 eV. A shell may have gaps between its marks, so its centre is a mean and needn't be a level. Weight in a distant band can pull a mark far out, and the centre too.", "Densities of states are of both spins, and are converged to about 5%, except beside narrow peaks and in dips. Those at the Fermi level are averaged over about 0.1 eV, so beside a steep edge they take in its tail.", "The rest of the states lies in shells that aren't named, such as most elements' outer s, or in no orbital, as between the atoms. Most metals' empty p shells aren't projected on, so their neighbours' counts and shares take in part of that weight.", "The empty d shells of Sr and Ca are projected on for the shares, and not for the counts.", "The d shells of Sr and Ca are wide enough to take in part of the neighbours' states, so their weight at the Fermi level can be too high.", "These states are calculated without spin–orbit coupling, which would split Sn 5p.", "The remaining notes are on the crystal's structure and ground state.", "r²SCAN puts grey tin, the reference for Sn, about 0.1 eV per atom too far below white tin, the metal (against the real difference in Mehl et al., arXiv:2010.07168). So a metal's formation energy can be about 0.1 eV too high for each Sn atom, as our fit to measured intermetallics also finds, with a wide scatter. That changes its energy above the hull only where elemental Sn is a competing phase."], "structure": {"cell": {"a": 4.817, "c": 19.297}, "sites": [["Sr", "1a", 0, 0, 0], ["Sr", "2g", 0, 0, 0.2528], ["Ca", "1b", 0, 0, 0.5], ["Sn", "1c", 0.5, 0.5, 0], ["Sn", "1d", 0.5, 0.5, 0.5], ["Sn", "2h", 0.5, 0.5, 0.2524], ["Sn", "4i", 0, 0.5, 0.1264], ["Sn", "4i", 0, 0.5, 0.3794]], "relaxed_in": "r²SCAN", "starting_structure": "a calculated one from the Alexandria database"}, "values": {"filled_shells": {"Sn 5s": {"electrons_per_atom": 1.7, "centre_eV": -6.86, "lower_mark_eV": -9.4, "upper_mark_eV": -2.5}, "Sn 5p": {"electrons_per_atom": 2.7, "centre_eV": -2.6, "lower_mark_eV": -7.1, "upper_mark_eV": -0.6}}, "states_at_the_fermi_level_per_eV_per_atom": 0.24, "mean_states_per_eV_per_atom_in_ranges_from_the_fermi_level": {"−1.5 to 0 eV": 0.49, "−0.3 to 0 eV": 0.27, "0 to 0.3 eV": 0.35, "0 to 1.5 eV": 0.49}, "shares_at_the_fermi_level_percent": {"Sn 5p": 70, "Sr 4d": 15, "Sn 5s": 7, "Ca 3d": 4, "the rest": 4}, "states_at_the_fermi_level_per_eV_per_atom_of_its_element": {"Sr 4d": 0.19, "Ca 3d": 0.16, "Sn 5s": 0.024, "Sn 5p": 0.22}}, "ground_state": {"method": "r²SCAN", "program": "our DFT code", "energy_above_hull_meV_per_atom": 75, "magnetic_order": "none"}, "notes_on_the_results": {"notes": ["Within 1.5 eV of the Fermi level the density of states, per eV and atom and averaged over about 0.1 eV, is highest (0.64) at +0.50 eV. Within 1.5 eV of the Fermi level it is lowest (0.23) at −0.05 eV."]}, "run_times": {"this_property": ["Our DFT code, r²SCAN single point with density of states, 2 runs (16 atoms, 192 k-points, 784-point k-mesh for the density of states): 38 to 41 s each on 16 vCPUs (AMD EPYC).", "Of these, the runs added for the analysis of the shells (methods run: r²SCAN) used 10 vCPU-minutes.", "Of these, the runs added for the analysis of the Fermi level (methods run: r²SCAN) used 11 vCPU-minutes.", "A calculation may also rest on runs that weren't added for it."]}}